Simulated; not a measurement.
{"formula": "CrRhGeO6", "space_group": "P4_2nm", "property": "lattice thermal conductivity", "of": {"temperature_K": 300}, "method": {"name": "the phonons' Boltzmann equation with three-phonon, four-phonon and isotope scattering but none by electrons or spins, and wave-like tunnelling between branches, on forces from r²SCAN+U", "program": "The DFT code, phono3py 4.13 and FourPhonon 1.3, with our own scripts for the force constants", "known_error": "In our test of r²SCAN near 300 K on 44 crystals that are bonded in three dimensions, it lay typically 13% above single crystals' measured values and 50% above polycrystals', and one in ten was off by a factor of 2. None of those was a metal or a magnet, or held hydrogen."}, "notes": ["The conductivity is a mean over directions, for the perfect lattice as it is at 0 K, whether or not that survives to this temperature.", "The force constants were fitted to the forces in 78 randomly displaced supercells, without the long-range forces of Born charges, which need a gap.", "The forces are those of the ferrimagnetic state that was calculated, at 0 K. Heat that the spins carry is left out, and so is their scattering of phonons. That scattering would lower the lattice's part, above all where the spins are disordered.", "The strongest bonds set the cubic forces' share, which says little of a loosely held atom.", "The carriers' medians are weighted by the heat that each mode carries, and that of the free path needn't be the product of the other two. These medians follow whichever modes still carry the heat, so more scattering can raise them.", "Branches are counted from the lowest at each wavevector.", "The phonons' mesh has 405 wavevectors, and a listed mode's share of the heat is that of all its equivalent wavevectors together. The modes nearest Γ also stand for the longer waves that the mesh misses, so their shares, and those of the lowest frequencies, depend on the mesh.", "Tunnelling between branches is in the conductivity, and is left out of the shares of the heat and of the medians.", "The grains' walls are taken to scatter every phonon. The values by axis within one grain include tunnelling.", "The crystal is taken as perfectly ordered, and any mixing of its elements on one kind of site, as in a solid solution, would usually lower the conductivity, and greatly if their masses differ widely.", "An element's sites are numbered in the order in which the structure lists them.", "The heat capacity and the diffusivity too are the vibrations' alone.", "The supercells' electrons are smeared by 0.2 eV, which weakens any anomaly that comes from the Fermi surface.", "Wavevectors q are in the reciprocal axes of the conventional cell.", "The remaining notes are on the crystal's structure and ground state.", "r²SCAN+U can choose the wrong magnetic order, or give one to a crystal that really has none."], "caution": "Some of these results are doubtful; see the notes after them.", "values": {"conductivity_W_per_m_K": 35, "conductivity_by_axis_W_per_m_K": {"a": 32, "b": 32, "c": 40}, "isotopically_pure_conductivity_W_per_m_K": 35, "conductivity_in_100_nm_grains_W_per_m_K": 17, "conductivity_by_axis_within_one_100_nm_grain_W_per_m_K": {"a": 16, "b": 16, "c": 18}, "frequency_below_which_heat_is_carried_in_100_nm_grains_cm-1": {"50%": 137, "90%": 264}, "percent_of_heat_by_the_lowest_three_branches_in_100_nm_grains": 59, "lattice_thermal_diffusivity_mm2_per_s": 12, "isochoric_heat_capacity_MJ_per_m3_K": 2.98, "heat_carriers": {"median_free_path_nm": 120, "median_speed_km_per_s": 4.3, "median_lifetime_ps": 20, "percent_of_heat_capacity_that_carries_half_the_heat": 1.1}, "frequency_below_which_heat_is_carried_cm-1": {"50%": 102, "90%": 209}, "percent_of_heat_by_frequency_cm-1": {"0 to 50": 14, "50 to 100": 34, "100 to 150": 28, "150 to 200": 12, "200 to 250": 5, "250 to 300": 4, "over 300": 3}, "percent_of_heat_by_branch": {"1": 34, "2": 18, "3": 23, "4": 4, "5": 7, "6": 2, "7 to 54": 12}, "modes_that_carry_the_most_heat": [{"branch": 3, "at": "q = (1/9, 0, 1/5)", "equivalent_wavevectors": 8, "frequency_cm-1": 92, "speed_km_per_s": 8.2, "lifetime_ps": 38, "percent_of_heat": 5.4}, {"branch": 3, "at": "q = (0, 0, 1/5)", "equivalent_wavevectors": 2, "frequency_cm-1": 67, "speed_km_per_s": 8.9, "lifetime_ps": 95, "percent_of_heat": 4.2}, {"branch": 3, "at": "q = (1/9, 0, 0)", "equivalent_wavevectors": 4, "frequency_cm-1": 60, "speed_km_per_s": 7.1, "lifetime_ps": 62, "percent_of_heat": 4.1}, {"branch": 1, "at": "q = (1/9, 0, 1/5)", "equivalent_wavevectors": 8, "frequency_cm-1": 48, "speed_km_per_s": 4.3, "lifetime_ps": 92, "percent_of_heat": 3.6}, {"branch": 1, "at": "q = (1/9, 0, 0)", "equivalent_wavevectors": 4, "frequency_cm-1": 39, "speed_km_per_s": 4.6, "lifetime_ps": 120, "percent_of_heat": 3.4}, {"branch": 1, "at": "q = (1/9, 1/9, 1/5)", "equivalent_wavevectors": 8, "frequency_cm-1": 49, "speed_km_per_s": 4.0, "lifetime_ps": 76, "percent_of_heat": 2.3}, {"branch": 1, "at": "q = (2/9, 1/9, 1/5)", "equivalent_wavevectors": 16, "frequency_cm-1": 77, "speed_km_per_s": 4.7, "lifetime_ps": 31, "percent_of_heat": 2.2}, {"branch": 3, "at": "q = (1/9, 1/9, 1/5)", "equivalent_wavevectors": 8, "frequency_cm-1": 119, "speed_km_per_s": 7.7, "lifetime_ps": 16, "percent_of_heat": 1.8}], "heat_capacity_weighted_anharmonic_linewidth_percent_of_frequency": 0.75, "cubic_forces_at_classical_thermal_displacements_percent_of_harmonic": 12, "four_phonon_percent_of_heat_carrying_phonons_scattering": 2, "tunnelling_percent_of_conductivity": 1}, "structure": {"cell": {"a": 4.442, "c": 8.922}, "sites": [["Cr", "2a", 0, 0, 0], ["Rh", "2a", 0, 0, 0.334], ["Ge", "2a", 0, 0, 0.6676], ["O", "4c", 0.1909, 0.1909, 0.8315], ["O", "4c", 0.1959, 0.1959, 0.5052], ["O", "4c", 0.2003, 0.2003, 0.1627]], "relaxed_in": "r²SCAN+U (U = 1 eV on Cr)", "starting_structure": "a calculated one from the Alexandria database"}, "ground_state": {"method": "r²SCAN+U", "program": "dft", "energy_above_hull_meV_per_atom": 31, "magnetic_order": "ferrimagnetic"}, "notes_on_the_results": {"notes": ["In r²SCAN+U the crystal has no gap, or one of under 0.1 eV. Heat that electrons carry, which is most of a good metal's, is left out, and so is their scattering of phonons. In our test, InAs, InSb and black phosphorus, whose calculated gaps are under 0.1 eV, came within 13% of their measured conductivities. Cu, TiC and θ-TaN came within 15% of the lattice's part in published calculations that have that scattering, but W was 4 times as high. Al was about 2 to 3.5 times as high as published even without it. TiN, HfN, TaC and NbC, which were checked for their high values, were 4 to 9 times as high as published lattice parts.", "The conductivity would be 2% higher without four-phonon scattering, and 1% higher in the relaxation-time approximation.", "Our own correction for the longest sound waves, which phono3py's mesh samples poorly, gives 14% of the conductivity.", "By the fitted force constants, the lowest optical mode at Γ is 152 cm⁻¹, moving the atoms mostly perpendicular to c, with 100% of its kinetic energy on O (37% on O3 and 32% on O1); and the lowest mode of the waves that double the cell, at Z, is 83 cm⁻¹, moving the atoms mostly perpendicular to c, with 30% of its kinetic energy on Rh, 27% on O, 26% on Ge and 16% on Cr. A mode can be low because its atoms are heavy, so these shares needn't show which atom is held most loosely.", "A separate calculation of its harmonic spectrum, by frozen waves, found no imaginary mode at its own wavevectors.", "The remaining notes are on the crystal's structure and ground state.", "The crystal comes out as a metal with its U, which suits insulators: a U favours moments, and an order of charges or orbitals that would open a gap can be missed.", "The ground state leaves out spin–orbit coupling, which is strong on Rh, and can change or remove the moments, and with them the order and any gap."]}, "run_times": {"this_property": ["Drawing of randomly displaced supercells: 3 s on 4 vCPUs (AMD EPYC).", "r²SCAN+U single point, 82 runs (spin-polarised): from 39 s (54 atoms, 36 k-points) to 4.7 min (90 atoms, 4×4×4 k-mesh) on 16 vCPUs, summing to 2.6 h.", "phono3py and FourPhonon, phonon Boltzmann transport with three-phonon scattering and randomly sampled four-phonon processes, after a fit of force constants to given forces (18 atoms, 405 three-phonon q-points): 3.2 min on 16 vCPUs (Intel Xeon).", "Together these used 43 vCPU-hours."]}}